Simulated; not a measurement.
{"formula": "Ti2IrZn5", "space_group": "Pbam", "property": "orbital make-up of the electronic states", "method": {"name": "r²SCAN, with Löwdin's projections of the states", "program": "our DFT code", "known_error": "In our tests on 61 crystals, our DFT code and VASP agreed within 0.05 eV on a centre and 1 point on a share nine times in ten, but another choice of orbitals often changes a share by 10 to 60% of itself, and typically moves a centre by 0.1 eV, or by 0.3 for an early metal's d and 0.7 for a metal's p."}, "notes": ["Our DFT code projects the states on free atoms' orbitals, made orthogonal by Löwdin's method, and our own script averages over energy, so counts and shares are approximate.", "A shell's centre is the mean energy of the middle 80% of its filled states, over all its element's atoms, and its marks are the means around their 10% and 90% points. Its count includes its share of the bonds, so a formally empty shell has one too.", "In our tests against measurement (in arXiv:1505.05245 and arXiv:2007.11150), r²SCAN put the d states of Zn and Cd 1.6 to 3.2 eV too high.", "Energies are from the Fermi level, and states are counted down to −12 eV, or −17 for Ti 3d and Zn 3d. A shell may have gaps between its marks, so its centre is a mean and needn't be a level. Weight in a distant band can pull a mark far out, and the centre too.", "Densities of states are of both spins, and are converged to about 5%, except beside narrow peaks and in dips. Those at the Fermi level are averaged over about 0.1 eV, so beside a steep edge they take in its tail.", "The rest of the states lies in shells that aren't named, such as most elements' outer s, or in no orbital, as between the atoms. Most metals' empty p shells aren't projected on, so their neighbours' counts and shares take in part of that weight.", "These states are calculated without spin–orbit coupling, which would split Ir 5d."], "structure": {"cell": {"a": 5.64, "b": 11.326, "c": 3.628}, "sites": [["Ti", "4g", 0.2243, 0.1196, 0], ["Ir", "2b", 0, 0, 0.5], ["Zn", "2d", 0, 0.5, 0.5], ["Zn", "4g", 0.2294, 0.3723, 0], ["Zn", "4h", 0.0282, 0.7533, 0.5]], "relaxed_in": "r²SCAN", "starting_structure": "a calculated one from the Alexandria database"}, "values": {"filled_shells": {"Ti 3d": {"electrons_per_atom": 3.3, "centre_eV": -1.9, "lower_mark_eV": -5.4, "upper_mark_eV": -0.3}, "Ir 5d": {"electrons_per_atom": 8.2, "centre_eV": -3.4, "lower_mark_eV": -5.3, "upper_mark_eV": -1.7}, "Zn 3d": {"electrons_per_atom": 10.0, "centre_eV": -7.51, "lower_mark_eV": -8.0, "upper_mark_eV": -7.0}}, "states_at_the_fermi_level_per_eV_per_atom": 0.5, "mean_states_per_eV_per_atom_in_ranges_from_the_fermi_level": {"−1.5 to 0 eV": 0.52, "−0.3 to 0 eV": 0.51, "0 to 0.3 eV": 0.59, "0 to 1.5 eV": 0.65}, "shares_at_the_fermi_level_percent": {"Ti 3d": 64, "Ir 5d": 11, "Zn 3d": 2, "the rest": 24}, "states_at_the_fermi_level_per_eV_per_atom_of_its_element": {"Ti 3d": 1.27, "Ir 5d": 0.43, "Zn 3d": 0.013}}, "ground_state": {"method": "r²SCAN", "program": "our DFT code", "energy_above_hull_meV_per_atom": 66, "magnetic_order": "none"}, "notes_on_the_results": {"notes": ["Within 1.5 eV of the Fermi level the density of states, per eV and atom and averaged over about 0.1 eV, is highest (0.84) at +1.45 eV. Within 1.5 eV of the Fermi level it is lowest (0.47) at −0.90 eV."]}, "run_times": {"this_property": ["Our DFT code, r²SCAN single point with density of states (16 atoms, 280 k-points, 1,296-point k-mesh for the density of states): 63 s on 16 vCPUs (AMD EPYC)."]}}